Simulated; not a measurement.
{"formula": "FeGaIrO6", "space_group": "P-31c", "property": "magnetic ground state among collinear orders", "method": {"name": "r²SCAN+U (U = 2.5 eV on Fe)", "program": "dft", "known_error": "On oxides and halides with a U in our tests, it told rightly whether a magnet has a net moment or is an antiferromagnet in 158 of 184, missed measured ordered moments by 0.3 μB on average, and gave an order to 10 of 11 that really have none. Its competing phases and elements may have used one too. Put on one zero, their energies agreed within 0.13 meV per atom in nine of ten, but about one magnetic run in fifty ended in another state."}, "notes": ["The moments are spins alone, and a site's is that within a sphere whose radius is about 0.4 of its atom's shortest bond. That holds only a third to three quarters of a 4d or 5d ion's spin.", "The values with spin–orbit coupling rest on a further run, with no atom moved and the spins started along c. All the others leave it out.", "The ground state's band edges weren't searched for again with spin–orbit coupling, so its gap with that may be too wide. The ground state's two gaps alone don't show whether spin–orbit coupling has inverted the bands.", "With spin–orbit coupling a gap in r²SCAN+U is usually too narrow, unless the bands are inverted, so it needn't be nearer the real one than the gap without.", "The magnetic orders were compared without spin–orbit coupling, which is strong on Ir, and can change which is lowest."], "caution": "Some of these results are doubtful; see the notes after them.", "values": {"magnetic_order": "antiferromagnetic", "kind_of_order_is_decided_in_this_method": true, "net_moment_μB_per_formula_unit": 0.0, "site_moments_μB": {"Fe": [4.01, -4.01], "Ir": [0.97, -0.97], "O": [0.2, -0.2, 0.09, -0.09]}, "with_spin_orbit": {"sizes_of_spin_moments_μB": {"Fe": 4.0, "Ir": 0.89, "O": {"from": 0.07, "to": 0.19}}}, "without_it_on_the_same_k_points": {"sizes_of_spin_moments_μB": {"Fe": 4.01, "Ir": 0.97, "O": {"from": 0.08, "to": 0.2}}}, "list_of_orders": [{"order": "the ground state's order (spins opposed in none of the Fe–Fe pairs at 4.33 Å and 2/3 at 4.98 Å)", "energy_meV_per_magnetic_atom": -7.2}, {"order": "parallel spins on Fe with Ir opposed", "energy_meV_per_magnetic_atom": 0}, {"order": "spins opposed in all of the Fe–Fe pairs at 4.33 Å and 2/3 at 4.98 Å", "energy_meV_per_magnetic_atom": 15.9}, {"order": "spins opposed in all of the Fe–Fe pairs at 4.33 Å and none at 4.98 Å", "energy_meV_per_magnetic_atom": 53}]}, "structure": {"cell": {"a": 4.989, "c": 8.651}, "sites": [["Fe", "2b", 0, 0, 0], ["Ga", "2c", "1/3", "2/3", 0.25], ["Ir", "2d", "2/3", "1/3", 0.25], ["O", "12i", 0.0059, 0.3459, 0.6292]], "relaxed_in": "r²SCAN+U (U = 2.5 eV on Fe)", "starting_structure": "a calculated one from the Alexandria database"}, "ground_state": {"method": "r²SCAN+U", "program": "dft", "energy_above_hull_meV_per_atom": 88}, "notes_on_the_results": {"notes": ["By their coarse meshes of k-points, the list's energies can be several meV off.", "Spins are opposed in 2/3 of the Fe–Ir pairs at 3.60 Å and in none of the Fe–Fe pairs at 4.33 Å. The spins form alternating (110) layers, 2.5 Å apart.", "This is the lowest state found from ten collinear starts. The list's distances and energies, per Fe or Ir atom, are from rougher runs with fewer k-points, on the structure relaxed from parallel spins. With the two compared states relaxed and with the full k-points, this state lies 11.5 meV per Fe or Ir atom below the state whose large Fe spins are parallel. The list leaves out further states, from +37 up.", "By our own fit to the orders' energies, the couplings compete. So a non-collinear order, which this search leaves out, may be lower.", "In its magnetic order, a distortion strains the crystal by up to 0.3% and shifts atoms by up to 0.02 Å, which is averaged out in the structure that is given.", "The electrons with a U may settle in several states, and this is the lowest that a search found in this cell.", "The crystal has moments on Ir, which has no U, and in our tests on such compounds so narrow a gap in r²SCAN+U was typically a seventh of HSE06's."]}}